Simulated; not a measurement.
{"material": "amorphous SiO₂/largely crystalline HfO₂ with an oxide layer of 75% Ta and 25% Pr", "family": "dipole layers between amorphous silica and largely crystalline hafnia", "design": {"dopant": "Pr", "codopant": "Ta", "share": 75}, "added_cations_1e14_per_cm2": {"Pr": 1.81, "Ta": 5.44}, "method": "Learned potentials made this structure. NEP89 quenched the two films, and PET-MAD relaxed them, and then, with every mass set to 25 u, melted the middle of the stack at 5000 K, held it at 3200 K for 4.5 ps, cooled it to 1400 K in 9 ps and then to 100 K, and relaxed it. r²SCAN in our DFT code at 500 eV (PAW, Γ point, dipole correction) then relaxed it for up to 12 steps, towards 0.12 eV/Å. Atoms tagged 0 stayed where the potentials put them, and those tagged 2 moved as one body. The undoped stacks' and crystalline oxides' values were calculated beforehand in our DFT code, with the same PAW files. A threshold shift is the vacuum step of a blank, which is the same stack with a layer of HfO₂, less this stack's. The learned potential is poor for open 4f shells, so it melted La in place of Pr, and only the DFT relaxation tells the two apart. There Pr is trivalent, with its 4f electrons held in the core, so their levels are left out of the gap.", "check_against_measurements": "This method missed its check: for six elements, differences between mean shifts were 0.32 V off, where 0.25 was allowed and predicting no change gives 0.44. That supports a large change's direction, and not its size. The other quantities are unchecked. No measured shift was compared for Pr.", "limits": "There is no silicon channel, gate metal or fixed charge, and the layer was put at the interface by hand. The potentials have no explicit long-range electrostatics. PET-MAD's energies favour large dipoles more than r²SCAN's do, so it probably exaggerates differences between layers. The slab's free faces can set its gap. The melt's height is fixed by an assumed volume for each oxide, which the added thickness mostly repeats.", "note": "This is one small glass. Its step scatters from glass to glass by 0.6 to 1.2 V, depending on the layer, so only the mean of many is a prediction. A state's shares are as our DFT code divides it among the atoms, and another division would give other shares.", "caution": "Some of these results are doubtful; see the notes after them.", "zero_of_the_shifts": "The blank only adds HfO₂ to HfO₂, which should shift nothing, yet its vacuum step lies 0.26 ± 0.05 V from that of the stack with no layer, for an unknown cause. So the zero of these shifts is unsure by about that much, and those from the blank were mostly more negative than the measured ones. This layer's mean shift is negative from the blank and positive from the stack with no layer, so the calculation doesn't show which way it moves a threshold.", "threshold_shift_of_all_cells_V": {"mean": -0.26, "standard_error": 0.074, "cells": 127, "mean_from_the_stack_with_no_layer": 0.009}, "r2SCAN": {"vacuum_step_hafnia_less_silica_eV": -1.183, "slab_gap_eV": 4.114, "highest_filled_state_shares": {"Si": 0.0, "O": 0.95, "Hf": 0.04, "Ta": 0.0, "Pr": 0.01}, "lowest_empty_state_shares": {"Si": 0.0, "O": 0.36, "Hf": 0.1, "Ta": 0.51, "Pr": 0.03}, "threshold_shift_V": -0.236, "largest_force_left_eV_per_angstrom": 0.11, "dopants": {"Pr": {"effective_coordination_number": 6.15, "oxygen_bond_angstrom": 2.46, "share_of_its_oxygens_on_Si": 0.09, "share_of_its_oxygens_on_Hf": 0.82}, "Ta": {"effective_coordination_number": 5.1, "oxygen_bond_angstrom": 1.951, "share_of_its_oxygens_on_Si": 0.22, "share_of_its_oxygens_on_Hf": 0.67}}, "Si_O_Si_bridges": 42, "oxygens_on_one_Si": 12, "O_O_bonds": 0}, "structure_from_the_learned_potentials": {"cell_angstrom": [10.5, 10.5, 30.0], "elements": "Si O O Si Si Si Si O O Si Si O Si O O O O O O Si O O Si O O O O Si O Si O Si O O O O O O Si O O O Si O Si O Si Si O Si O Si Si O O Si O O O O O O O Si O Si O O O O O O O O O Hf Hf Hf O O O Hf O Hf O Hf O Hf Hf Hf O O O Hf O O Hf Hf O O Hf Hf O O O Hf O O Hf O O Hf O O O O O Hf Hf O O Hf O O Hf O O Hf Hf O O O O O O O O O O O Hf O O O O O Ta O O O O Ta O Pr O Ta O Pr O O O O O O Ta O Ta O Ta O", "tags": "00011000001101010111011001100101111101110100111110001101111001001010101012121222221222212211211211212121112211121121212211221222211121121121112211111111111111111111111111", "positions_angstrom": [[0.76, 0.581, 6.077], [4.452, 4.374, 8.243], [8.65, 3.185, 6.966], [2.473, 8.74, 15.478], [9.726, 4.721, 10.706], [4.683, 7.5, 6.777], [5.706, 1.906, 6.17], [0.191, 9.733, 6.784], [2.17, 0.05, 5.425], [8.631, 1.666, 6.377], [7.129, 5.96, 10.88], [3.892, 7.711, 10.897], [9.533, 9.768, 7.927], [0.942, 5.175, 14.294], [4.379, 6.017, 6.164], [7.657, 8.878, 20.835], [1.183, 1.844, 7.003], [1.89, 10.303, 10.861], [8.223, 4.814, 11.247], [6.369, 9.797, 13.624], [5.341, 3.475, 5.905], [5.744, 0.001, 9.798], [5.209, 3.712, 11.451], [3.704, 10.429, 7.68], [3.813, 7.754, 8.133], [4.273, 0.552, 11.94], [10.337, 6.21, 10.843], [9.352, 4.511, 7.57], [2.787, 3.875, 6.266], [0.75, 6.747, 14.028], [4.206, 8.718, 5.786], [0.547, 2.318, 12.294], [10.191, 10.13, 9.35], [5.573, 1.242, 17.207], [7.593, 9.055, 14.416], [5.025, 3.737, 13.019], [7.197, 1.58, 5.627], [6.812, 0.115, 12.286], [3.27, 4.262, 9.347], [5.77, 5.104, 10.836], [8.646, 0.603, 7.62], [3.752, 3.69, 10.748], [1.56, 3.396, 7.214], [2.054, 3.38, 8.759], [3.074, 7.321, 9.531], [1.959, 9.876, 16.472], [0.679, 7.512, 11.167], [2.949, 1.005, 11.101], [1.583, 7.899, 9.864], [7.62, 7.162, 7.925], [9.89, 1.242, 5.384], [4.726, 0.668, 8.71], [5.757, 0.776, 11.262], [2.118, 2.093, 11.946], [8.622, 8.436, 7.922], [0.257, 10.241, 10.844], [7.26, 6.759, 9.466], [3.6, 1.38, 9.658], [9.413, 3.39, 16.046], [9.582, 4.357, 9.166], [0.354, 4.46, 6.935], [10.327, 8.832, 11.536], [4.675, 0.869, 5.45], [4.265, 4.461, 6.619], [10.232, 1.029, 11.678], [3.661, 10.243, 6.055], [2.737, 5.757, 9.544], [8.454, 5.859, 7.341], [0.082, 3.658, 11.521], [5.608, 1.663, 7.787], [6.036, 2.36, 11.023], [6.298, 7.531, 7.038], [5.375, 8.603, 13.101], [6.597, 1.617, 24.614], [10.142, 8.657, 20.719], [5.159, 1.616, 23.088], [6.801, 10.382, 16.452], [10.415, 5.111, 23.084], [6.272, 10.365, 22.801], [9.042, 5.11, 24.552], [3.746, 6.871, 22.608], [10.409, 1.615, 23.085], [7.809, 2.812, 17.957], [5.157, 8.617, 23.093], [3.744, 10.369, 22.605], [7.745, 10.364, 24.186], [9.004, 3.356, 22.6], [4.311, 4.368, 14.746], [7.747, 6.863, 24.186], [7.748, 3.36, 24.184], [4.614, 1.644, 20.842], [6.04, 6.793, 15.069], [3.786, 8.621, 24.566], [3.474, 6.845, 20.375], [10.273, 6.498, 18.875], [8.997, 6.866, 22.601], [3.554, 10.2, 20.524], [9.061, 6.84, 20.464], [1.345, 8.616, 24.613], [10.259, 5.06, 20.945], [2.495, 6.866, 24.19], [9.096, 3.278, 20.516], [6.28, 3.364, 22.792], [7.65, 1.742, 20.516], [9.966, 0.384, 18.678], [6.143, 1.545, 19.147], [1.031, 3.363, 22.793], [6.603, 5.112, 24.613], [8.872, 10.474, 20.439], [4.966, 10.274, 19.158], [2.777, 3.196, 15.291], [2.496, 3.363, 24.187], [8.585, 0.756, 16.314], [6.732, 5.417, 17.329], [1.024, 6.865, 22.8], [4.98, 6.916, 18.839], [1.022, 10.366, 22.799], [6.303, 5.274, 19.327], [2.492, 10.367, 24.19], [9.038, 8.615, 24.556], [5.311, 3.458, 19.087], [6.333, 8.676, 19.383], [3.788, 1.616, 24.562], [3.753, 3.362, 22.604], [7.783, 7.058, 13.976], [6.272, 6.866, 22.802], [1.351, 5.113, 24.613], [10.409, 8.616, 23.086], [5.164, 5.113, 23.089], [2.293, 6.591, 18.673], [0.817, 1.975, 16.674], [7.43, 10.385, 18.738], [8.994, 10.366, 22.599], [2.398, 8.527, 20.479], [4.906, 8.496, 20.954], [6.598, 8.615, 24.616], [10.159, 1.576, 21.052], [7.505, 6.974, 19.241], [1.345, 1.619, 24.614], [4.919, 5.226, 20.907], [3.727, 3.528, 20.427], [2.37, 5.108, 20.636], [3.791, 5.114, 24.558], [9.038, 1.61, 24.559], [2.88, 9.068, 13.927], [3.836, 6.166, 13.643], [9.588, 1.838, 17.488], [10.218, 3.41, 18.846], [8.109, 5.299, 14.947], [7.2, 6.964, 12.125], [7.765, 4.835, 20.527], [0.847, 3.629, 15.447], [1.118, 4.722, 17.035], [3.032, 1.427, 17.266], [2.297, 0.31, 19.151], [3.75, 7.774, 12.81], [3.794, 8.14, 16.211], [1.02, 8.771, 18.603], [5.709, 0.176, 14.786], [9.751, 7.159, 13.762], [6.011, 3.468, 15.469], [6.35, 8.548, 17.214], [4.16, 5.396, 16.476], [0.385, 2.534, 13.872], [5.172, 6.945, 16.675], [1.351, 7.564, 15.296], [1.131, 5.019, 18.939], [2.49, 3.324, 18.901], [7.551, 4.098, 16.237], [1.578, 7.166, 12.556]]}, "structure_after_r2SCAN": {"cell_angstrom": [10.5, 10.5, 30.0], "elements": "Si O O Si Si Si Si O O Si Si O Si O O O O O O Si O O Si O O O O Si O Si O Si O O O O O O Si O O O Si O Si O Si Si O Si O Si Si O O Si O O O O O O O Si O Si O O O O O O O O O Hf Hf Hf O O O Hf O Hf O Hf O Hf Hf Hf O O O Hf O O Hf Hf O O Hf Hf O O O Hf O O Hf O O Hf O O O O O Hf Hf O O Hf O O Hf O O Hf Hf O O O O O O O O O O O Hf O O O O O Ta O O O O Ta O Pr O Ta O Pr O O O O O O Ta O Ta O Ta O", "tags": "00011000001101010111011001100101111101110100111110001101111001001010101012121222221222212211211211212121112211121121212211221222211121121121112211111111111111111111111111", "positions_angstrom": [[0.76, 0.581, 6.077], [4.452, 4.374, 8.243], [8.65, 3.185, 6.966], [2.596, 8.82, 15.447], [9.76, 4.742, 10.7], [4.683, 7.5, 6.777], [5.706, 1.906, 6.17], [0.191, 9.733, 6.784], [2.17, 0.05, 5.425], [8.631, 1.666, 6.377], [7.158, 5.974, 10.87], [3.946, 7.747, 10.86], [9.533, 9.768, 7.927], [1.065, 5.264, 14.266], [4.379, 6.017, 6.164], [7.876, 8.992, 20.754], [1.183, 1.844, 7.003], [1.911, 10.313, 10.859], [8.261, 4.842, 11.253], [6.457, 9.858, 13.588], [5.341, 3.475, 5.905], [5.749, -0.006, 9.784], [5.24, 3.727, 11.42], [3.704, 10.429, 7.68], [3.813, 7.754, 8.133], [4.308, 0.562, 11.916], [10.382, 6.228, 10.847], [9.352, 4.511, 7.57], [2.787, 3.875, 6.266], [0.853, 6.836, 14.011], [4.206, 8.718, 5.786], [0.598, 2.352, 12.286], [10.198, 10.149, 9.345], [5.731, 1.347, 17.15], [7.7, 9.135, 14.364], [5.091, 3.751, 12.992], [7.197, 1.58, 5.627], [6.875, 0.172, 12.242], [3.27, 4.269, 9.348], [5.806, 5.116, 10.814], [8.646, 0.603, 7.62], [3.774, 3.709, 10.744], [1.56, 3.396, 7.214], [2.054, 3.38, 8.759], [3.093, 7.328, 9.531], [2.127, 9.959, 16.459], [0.715, 7.543, 11.161], [2.975, 1.011, 11.092], [1.607, 7.918, 9.849], [7.62, 7.162, 7.925], [9.89, 1.242, 5.384], [4.726, 0.668, 8.71], [5.789, 0.797, 11.23], [2.161, 2.112, 11.924], [8.622, 8.436, 7.922], [0.276, 10.268, 10.839], [7.278, 6.77, 9.459], [3.609, 1.396, 9.645], [9.578, 3.505, 16.02], [9.582, 4.357, 9.166], [0.354, 4.46, 6.935], [10.347, 8.854, 11.519], [4.675, 0.869, 5.45], [4.265, 4.461, 6.619], [10.274, 1.059, 11.683], [3.661, 10.243, 6.055], [2.744, 5.767, 9.553], [8.454, 5.859, 7.341], [0.124, 3.678, 11.5], [5.608, 1.663, 7.787], [6.055, 2.379, 10.97], [6.298, 7.531, 7.038], [5.47, 8.661, 13.067], [6.835, 1.728, 24.545], [10.368, 8.77, 20.64], [5.397, 1.727, 23.019], [6.954, 10.48, 16.389], [10.652, 5.222, 23.015], [6.509, 10.476, 22.732], [9.28, 5.221, 24.483], [3.983, 6.982, 22.54], [10.647, 1.726, 23.016], [7.967, 2.913, 17.897], [5.394, 8.728, 23.025], [3.981, 10.48, 22.537], [7.982, 10.475, 24.117], [9.241, 3.466, 22.532], [4.438, 4.456, 14.714], [7.985, 6.974, 24.117], [7.986, 3.471, 24.115], [4.853, 1.751, 20.772], [6.184, 6.881, 15.037], [4.024, 8.732, 24.497], [3.693, 6.948, 20.321], [10.467, 6.61, 18.806], [9.235, 6.976, 22.532], [3.782, 10.308, 20.466], [9.26, 6.947, 20.385], [1.583, 8.727, 24.544], [10.508, 5.164, 20.854], [2.732, 6.976, 24.122], [9.32, 3.382, 20.456], [6.518, 3.475, 22.724], [7.878, 1.851, 20.429], [10.157, 0.453, 18.591], [6.347, 1.661, 19.072], [1.268, 3.474, 22.724], [6.841, 5.223, 24.545], [9.085, 10.583, 20.365], [5.168, 10.377, 19.084], [2.924, 3.273, 15.27], [2.734, 3.474, 24.118], [8.723, 0.878, 16.236], [6.904, 5.52, 17.258], [1.261, 6.976, 22.731], [5.182, 7.006, 18.777], [1.259, 10.477, 22.731], [6.527, 5.379, 19.269], [2.73, 10.478, 24.121], [9.276, 8.726, 24.487], [5.52, 3.573, 19.024], [6.539, 8.788, 19.312], [4.025, 1.727, 24.493], [3.99, 3.473, 22.536], [7.89, 7.129, 13.922], [6.51, 6.977, 22.733], [1.588, 5.224, 24.544], [10.646, 8.727, 23.017], [5.401, 5.224, 23.02], [2.49, 6.71, 18.629], [0.972, 2.058, 16.619], [7.62, 10.491, 18.652], [9.232, 10.477, 22.53], [2.634, 8.63, 20.441], [5.133, 8.596, 20.886], [6.836, 8.726, 24.547], [10.384, 1.687, 20.977], [7.707, 7.085, 19.17], [1.583, 1.73, 24.546], [5.148, 5.338, 20.844], [3.949, 3.629, 20.353], [2.595, 5.203, 20.56], [4.029, 5.225, 24.489], [9.275, 1.721, 24.49], [2.97, 9.16, 13.892], [3.94, 6.255, 13.62], [9.746, 1.928, 17.432], [10.401, 3.491, 18.772], [8.23, 5.36, 14.856], [7.238, 6.994, 12.098], [8.006, 4.966, 20.454], [0.993, 3.714, 15.412], [1.298, 4.812, 16.999], [3.191, 1.527, 17.228], [2.497, 0.42, 19.137], [3.829, 7.854, 12.775], [3.922, 8.192, 16.147], [1.242, 8.894, 18.61], [5.804, 0.243, 14.746], [9.853, 7.24, 13.737], [6.14, 3.566, 15.432], [6.497, 8.65, 17.154], [4.309, 5.476, 16.453], [0.487, 2.599, 13.862], [5.317, 7.035, 16.644], [1.458, 7.659, 15.271], [1.328, 5.14, 18.893], [2.702, 3.393, 18.842], [7.692, 4.185, 16.175], [1.652, 7.24, 12.534]]}, "notes_on_the_results": {"known_limit": "Where our DFT code holds a lanthanide's 4f shell in the core, it uses pslibrary's PAW files with an added f projector. That projector was set by agreement with VASP, so a repeat in VASP isn't wholly independent. "}, "run_times": ["melt and quench of 2 cells with the learned potential PET-MAD, 64 runs (170 atoms): 3,091 to 5,997 s each on 4 vCPUs (AMD EPYC, Intel Xeon).", "r²SCAN relaxation in our DFT code, 128 runs (170 atoms): 136 to 836 s each on 16 vCPUs (AMD EPYC, Intel Xeon).", "HSE06 single point in our DFT code, 4 runs (170 atoms): 491 to 578 s each on 16 vCPUs (AMD EPYC)."]}